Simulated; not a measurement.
{"material": "monolayer antimonene on TiSe₂", "family": "contacts to monolayer semiconductors", "design": {"channel": "antimonene", "contact": "TiSe2", "face": null}, "system": "monolayer antimonene on TiSe₂", "channel": "antimonene", "contact": "TiSe₂", "contact_structure": "1T", "contact_face": "(0001)", "method": "One unstrained sheet on a slab of the contact, relaxed in r²SCAN+rVV10 by our DFT code, with 0.1 eV of Gaussian smearing, from a structure that the learned potential PET-MAD had chosen and relaxed. The free sheet's HSE06 band edges, with spin–orbit shifts from r²SCAN in VASP, are placed by the electrostatic potential at the sheet's innermost atoms. The values are the cells' weighted mean.", "check_against_measurements": {"summary": "Against published spectra of 18 monolayers on clean conductors (such as those of Bruix et al.), hole barriers were 0.20 eV off (root mean square, and 0.64 at worst), and the change from one channel to another 0.13 eV off, while three monolayer transistors' electron barriers (Xing et al. and Liu et al.) were 0.16 to 0.63 eV under the calculated ones. The change from one contact to another is much less sure: in those spectra it was 0.23 eV off, no better than predicting no change (0.20), and in devices, mostly of thicker flakes that were calculated as one sheet, it was 0.34 eV off against 0.42, a gain that rests on one laboratory's series, with only 5 of 14 large calculated changes measured at half their size or more. One more measured contact gave no result, as its relaxation didn't settle. A later comparison, with one spectrum each of MoSSe, WSSe, PtTe₂, phosphorene, arsenene and PbI₂ (such as that of Sakano et al.), was worse: their hole barriers were 0.38 eV off (0.73 for phosphorene), and a change of channel 0.41 eV, against 0.73 for predicting none. Beyond those, only the dichalcogenides of Mo and W, PtSe₂, InSe and GaSe were compared. The other properties, the metallic compounds and most of the other contacts weren't.", "properties": {"electron barrier": {"bar": "missed, with an error of 0.23 eV in a change of contact in spectra, against 0.20 for predicting no change, though it met the bar in devices and, over all the spectra, for a change of channel", "least_change_taken_as_resolved": "0.45 eV"}, "hole barrier": {"bar": "missed, with an error of 0.23 eV in a change of contact in spectra, against 0.20 for predicting no change, though it met the bar in devices and, over all the spectra, for a change of channel", "least_change_taken_as_resolved": "0.45 eV"}}, "failed": {"a barrier's change between two contacts, against spectra": "an error in a change of 0.23 eV, against a bar of 0.40 and 0.20 for predicting no change, though it beat that against devices"}}, "limits": "This is an ideal, clean and static contact to an undoped sheet, unlike a metal that is evaporated straight onto one. The free sheet's edges are moved rigidly, which leaves out the contact's screening of the gap and the mixing of their states. Barriers read from transistors can be far lower. Only pure Fe, Co and Ni have spin, and no charge density wave is looked for, though a contact's free top layer can relax into one. The sheet can shift one thin slab's work function by up to about 0.3 eV.", "caution": "Some of these results are doubtful; see the notes after them.", "definitions": "The electron barrier is the sheet's conduction edge less the Fermi level, and the hole barrier the Fermi level less its valence edge. The spacing is between the two facing planes of atoms. The work of separation parts the two without letting either relax.", "free_sheet": {"structure": "buckled honeycomb", "lattice_A": [4.071, 4.071], "ionisation_energy_eV": 4.9, "electron_affinity_eV": 3.431}, "values": {"electron_barrier_eV": 1.589, "hole_barrier_eV": -0.12, "work_function_of_slab_underside_eV": 5.525, "vacuum_level_change_on_adding_sheet_eV": -0.485, "rigid_work_of_separation_J_per_m2": 0.254, "spacing_between_outer_planes_A": 3.428}, "cells": [{"contact_thickness": "2 layers", "contact_strains": [-0.0054, -0.0054], "area_A2": 43.05, "weight": 0.703, "values": {"electron_barrier_eV": 1.593, "hole_barrier_eV": -0.123, "work_function_of_slab_underside_eV": 5.51, "vacuum_level_change_on_adding_sheet_eV": -0.464, "rigid_work_of_separation_J_per_m2": 0.256, "spacing_between_outer_planes_A": 3.426}, "largest_force_eV_per_A": 0.014, "structure_from_learned_potential": {"cell_A": [[0.0, 7.051, 0.0], [-6.106, -3.525, 0.0], [0.0, 0.0, 28.415]], "symbols": ["Sb", "Sb", "Sb", "Sb", "Sb", "Sb", "Se", "Se", "Se", "Se", "Ti", "Ti", "Ti", "Ti", "Se", "Se", "Se", "Se", "Se", "Se", "Se", "Se", "Ti", "Ti", "Ti", "Ti", "Se", "Se", "Se", "Se"], "positions_A": [[-5.027, 0.614, 19.644], [-3.067, 1.741, 21.415], [-1.114, 0.602, 19.647], [1.003, 1.74, 21.229], [-3.064, 4.0, 19.643], [-1.033, 5.261, 21.241], [-0.016, 3.504, 16.244], [-3.052, 1.749, 16.259], [0.015, -0.019, 16.243], [-3.052, -1.76, 16.245], [-1.012, 1.734, 14.706], [-4.066, -0.016, 14.712], [-1.011, 5.264, 14.704], [-4.057, 3.501, 14.71], [-5.088, -1.777, 13.189], [-2.039, -0.014, 13.184], [-5.086, 1.749, 13.184], [-2.034, 3.512, 13.181], [0.0, 3.525, 10.062], [-3.053, 1.763, 10.062], [0.0, 0.0, 10.062], [-3.053, -1.763, 10.062], [-1.018, 1.763, 8.529], [-4.071, 0.0, 8.529], [-1.018, 5.288, 8.529], [-4.071, 3.525, 8.529], [-5.088, -1.763, 7.0], [-2.035, 0.0, 7.0], [-5.088, 1.763, 7.0], [-2.035, 3.525, 7.0]]}, "structure_after_dft": {"cell_A": [[0.0, 7.051, 0.0], [-6.106, -3.525, 0.0], [0.0, 0.0, 28.415]], "symbols": ["Sb", "Sb", "Sb", "Sb", "Sb", "Sb", "Se", "Se", "Se", "Se", "Ti", "Ti", "Ti", "Ti", "Se", "Se", "Se", "Se", "Se", "Se", "Se", "Se", "Ti", "Ti", "Ti", "Ti", "Se", "Se", "Se", "Se"], "positions_A": [[-5.054, 0.6, 19.648], [-3.069, 1.736, 21.365], [-1.095, 0.584, 19.646], [1.0, 1.735, 21.222], [-3.062, 4.022, 19.646], [-1.036, 5.261, 21.243], [-0.012, 3.506, 16.216], [-3.053, 1.752, 16.232], [0.015, -0.014, 16.217], [-3.054, -1.758, 16.218], [-1.017, 1.758, 14.682], [-4.062, -0.003, 14.683], [-1.018, 5.279, 14.695], [-4.072, 3.514, 14.682], [-5.088, -1.773, 13.155], [-2.04, -0.012, 13.154], [-5.088, 1.758, 13.155], [-2.03, 3.515, 13.154], [0.0, 3.525, 10.09], [-3.053, 1.763, 10.09], [0.0, 0.0, 10.09], [-3.053, -1.763, 10.09], [-1.018, 1.763, 8.563], [-4.071, 0.0, 8.563], [-1.018, 5.288, 8.563], [-4.071, 3.525, 8.563], [-5.088, -1.763, 7.026], [-2.035, 0.0, 7.026], [-5.088, 1.763, 7.026], [-2.035, 3.525, 7.026]]}}, {"contact_thickness": "2 layers", "contact_strains": [0.0128, 0.0128], "area_A2": 100.45, "weight": 0.297, "values": {"electron_barrier_eV": 1.579, "hole_barrier_eV": -0.11, "work_function_of_slab_underside_eV": 5.562, "vacuum_level_change_on_adding_sheet_eV": -0.536, "rigid_work_of_separation_J_per_m2": 0.248, "spacing_between_outer_planes_A": 3.434}, "largest_force_eV_per_A": 0.009, "structure_from_learned_potential": {"cell_A": [[-2.035, 10.576, 0.0], [-8.141, -7.051, 0.0], [0.0, 0.0, 28.184]], "symbols": ["Sb", "Sb", "Sb", "Sb", "Sb", "Sb", "Sb", "Sb", "Sb", "Sb", "Sb", "Sb", "Sb", "Sb", "Se", "Se", "Se", "Se", "Se", "Se", "Se", "Se", "Se", "Ti", "Ti", "Ti", "Ti", "Ti", "Ti", "Ti", "Ti", "Ti", "Se", "Se", "Se", "Se", "Se", "Se", "Se", "Se", "Se", "Se", "Se", "Se", "Se", "Se", "Se", "Se", "Se", "Se", "Ti", "Ti", "Ti", "Ti", "Ti", "Ti", "Ti", "Ti", "Ti", "Se", "Se", "Se", "Se", "Se", "Se", "Se", "Se", "Se"], "positions_A": [[-8.152, 5.34, 19.515], [-6.119, 6.552, 21.148], [-10.16, 8.888, 19.502], [-8.134, 10.039, 21.184], [-6.136, 8.887, 19.478], [-4.059, 10.057, 21.087], [-8.103, 12.379, 19.526], [-6.064, 13.582, 21.154], [-2.01, 8.852, 19.471], [0.005, 10.026, 21.144], [-4.039, 12.434, 19.473], [-2.028, 13.592, 21.162], [-6.089, 15.958, 19.536], [-4.038, 17.118, 21.173], [-1.361, 7.031, 16.112], [-4.078, 4.67, 16.06], [-0.676, 3.508, 16.111], [-6.794, 2.353, 16.073], [-3.408, 1.157, 16.101], [0.006, -0.002, 16.108], [-6.104, -1.187, 16.114], [-4.739, 8.196, 16.099], [-7.441, 5.866, 16.066], [-2.03, 5.059, 14.585], [-4.748, 2.706, 14.553], [-1.359, 1.534, 14.594], [-7.463, 0.364, 14.596], [-4.065, -0.817, 14.592], [-2.708, 8.59, 14.592], [-6.784, -3.158, 14.588], [-5.418, 6.241, 14.545], [-8.146, 3.895, 14.559], [-8.138, -1.581, 13.091], [-2.706, 3.112, 13.08], [-7.474, -5.098, 13.084], [-5.432, 0.751, 13.084], [-2.033, -0.409, 13.094], [-8.823, 1.938, 13.086], [-4.75, -2.749, 13.079], [-3.373, 6.648, 13.079], [-6.108, 4.29, 13.061], [-1.357, 7.05, 10.012], [-4.071, 4.7, 10.012], [-0.678, 3.525, 10.012], [-6.784, 2.35, 10.012], [-3.392, 1.175, 10.012], [0.0, 0.0, 10.012], [-6.106, -1.175, 10.012], [-4.749, 8.226, 10.012], [-7.463, 5.875, 10.012], [-2.035, 5.092, 8.503], [-4.749, 2.742, 8.503], [-1.357, 1.567, 8.503], [-7.463, 0.392, 8.503], [-4.071, -0.783, 8.503], [-2.714, 8.617, 8.503], [-6.784, -3.134, 8.503], [-5.428, 6.267, 8.503], [-8.141, 3.917, 8.503], [-8.141, -1.567, 7.0], [-2.714, 3.134, 7.0], [-7.463, -5.092, 7.0], [-5.428, 0.783, 7.0], [-2.035, -0.392, 7.0], [-8.82, 1.958, 7.0], [-4.749, -2.742, 7.0], [-3.392, 6.659, 7.0], [-6.106, 4.309, 7.0]]}, "structure_after_dft": {"cell_A": [[-2.035, 10.576, 0.0], [-8.141, -7.051, 0.0], [0.0, 0.0, 28.184]], "symbols": ["Sb", "Sb", "Sb", "Sb", "Sb", "Sb", "Sb", "Sb", "Sb", "Sb", "Sb", "Sb", "Sb", "Sb", "Se", "Se", "Se", "Se", "Se", "Se", "Se", "Se", "Se", "Ti", "Ti", "Ti", "Ti", "Ti", "Ti", "Ti", "Ti", "Ti", "Se", "Se", "Se", "Se", "Se", "Se", "Se", "Se", "Se", "Se", "Se", "Se", "Se", "Se", "Se", "Se", "Se", "Se", "Ti", "Ti", "Ti", "Ti", "Ti", "Ti", "Ti", "Ti", "Ti", "Se", "Se", "Se", "Se", "Se", "Se", "Se", "Se", "Se"], "positions_A": [[-8.147, 5.339, 19.543], [-6.118, 6.548, 21.156], [-10.165, 8.883, 19.51], [-8.134, 10.032, 21.167], [-6.136, 8.871, 19.485], [-4.062, 10.054, 21.065], [-8.113, 12.384, 19.545], [-6.069, 13.576, 21.149], [-2.008, 8.855, 19.473], [-0.002, 10.024, 21.145], [-4.048, 12.434, 19.475], [-2.041, 13.588, 21.151], [-6.098, 15.95, 19.555], [-4.042, 17.119, 21.156], [-1.358, 7.033, 16.095], [-4.071, 4.676, 16.051], [-0.675, 3.51, 16.096], [-6.795, 2.348, 16.06], [-3.403, 1.159, 16.08], [0.002, -0.003, 16.085], [-6.105, -1.183, 16.098], [-4.738, 8.207, 16.08], [-7.449, 5.871, 16.058], [-2.03, 5.082, 14.578], [-4.756, 2.718, 14.56], [-1.368, 1.559, 14.57], [-7.459, 0.377, 14.582], [-4.067, -0.813, 14.571], [-2.697, 8.612, 14.57], [-6.788, -3.142, 14.582], [-5.413, 6.252, 14.559], [-8.144, 3.92, 14.562], [-8.139, -1.579, 13.071], [-2.709, 3.117, 13.066], [-7.469, -5.094, 13.068], [-5.434, 0.76, 13.066], [-2.034, -0.405, 13.075], [-8.823, 1.945, 13.068], [-4.749, -2.748, 13.066], [-3.378, 6.648, 13.065], [-6.107, 4.297, 13.055], [-1.357, 7.05, 10.02], [-4.071, 4.7, 10.02], [-0.678, 3.525, 10.02], [-6.784, 2.35, 10.02], [-3.392, 1.175, 10.02], [0.0, 0.0, 10.02], [-6.106, -1.175, 10.02], [-4.749, 8.226, 10.02], [-7.463, 5.875, 10.02], [-2.035, 5.092, 8.519], [-4.749, 2.742, 8.519], [-1.357, 1.567, 8.519], [-7.463, 0.392, 8.519], [-4.071, -0.783, 8.519], [-2.714, 8.617, 8.519], [-6.784, -3.134, 8.519], [-5.428, 6.267, 8.519], [-8.141, 3.917, 8.519], [-8.141, -1.567, 7.01], [-2.714, 3.134, 7.01], [-7.463, -5.092, 7.01], [-5.428, 0.783, 7.01], [-2.035, -0.392, 7.01], [-8.82, 1.958, 7.01], [-4.749, -2.742, 7.01], [-3.392, 6.659, 7.01], [-6.106, 4.309, 7.01]]}}], "notes_on_the_results": {"notes": ["in the slab's own method the sheet's valence edge lies at −0.05 eV from the Fermi level, so with 0.1 eV of smearing holes enter that band and hold the Fermi level there; the hole barrier uses HSE06's edge with its spin–orbit shift, which lies at +0.17 eV from that one", "a negative hole barrier means that there is none, and its size is overstated, by up to 0.17 eV, since in the slab's own method, which has no spin–orbit coupling, that band begins to fill so much later"]}, "run_times": ["starting structure from the learned potential PET-MAD, 2 runs (30 to 68 atoms): 24 to 35 s each on 16 vCPUs (AMD EPYC).", "r²SCAN+rVV10 relaxation in our DFT code, 2 runs (30 to 68 atoms): 189 to 445 s each on 16 vCPUs (AMD EPYC).", "r²SCAN+rVV10 single point in our DFT code (30 atoms): 61 s on 16 vCPUs (AMD EPYC).", "r²SCAN+rVV10 single points on the whole and its two parts in our DFT code, 2 runs (30 to 68 atoms): 32 to 116 s each on 16 vCPUs (AMD EPYC).", "r²SCAN+rVV10 single point in our DFT code (68 atoms): 69 s on 60 vCPUs (AMD EPYC)."]}